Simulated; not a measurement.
{"formula": "Rb2CoPdO4", "space_group": "Amm2", "property": "relaxed structure and formation energy", "method": {"name": "r²SCAN+U (U = 2.3 eV on Co)", "program": "dft", "known_error": "On oxides and halides with a U in our tests, it missed measured formation enthalpies by 0.03 eV per atom and volumes by 1% on average. Its competing phases and elements may have used any of our builds. Put on one zero, their energies agreed within 0.13 meV per atom in nine of ten, but about one magnetic run in fifty ended in another state."}, "notes": ["A learned potential took the relaxation's first steps, and DFT finished it. No distortion of lower symmetry was looked for, except any that an order of spins or orbitals brings, so the crystal may be unstable against one.", "The hull is built from a list of measured and predicted phases of these elements, in the same method. Most of those were relaxed by a learned potential and then loosely by DFT, which in a few left the potential's cell as it was.", "The energies of the metals with a U, and of O₂, F₂ and Cl₂, each have a shift that is fitted to measured formation enthalpies.", "A label such as Rb1 counts that element's sites, in the structure's order.", "The formation energy is relative to bcc Rb, Co's fitted energy, fcc Pd (ferromagnetic in r²SCAN, unlike the real metal; the moments lower that metal by about 10 meV per Pd atom) and O₂'s fitted energy.", "Our list of phases has no other structure of this formula, so none was compared.", "Its gap is called direct or indirect in the zone of the magnetic cell, which is twice as large as the crystal's primitive cell and folds its bands.", "In our tests on oxides, the gap in r²SCAN with a U missed measured ones by 0.5 eV on average, and was about as often too wide as too narrow.", "r²SCAN+U can choose the wrong magnetic order, or give one to a crystal that really has none."], "caution": "Some of these results are doubtful; see the notes after them.", "values": {"formation_energy_eV_per_atom": -1.174, "energy_above_hull_meV_per_atom": 77, "band_gap_eV": 1.04, "gap_is_direct": false, "least_direct_gap_eV": 1.07, "density_g_per_cm3": 4.06, "volume_Å3_per_atom": 20.49, "magnetic_order": "antiferromagnetic", "kind_of_order_is_decided_in_this_method": true, "net_moment_μB_per_formula_unit": 0.0, "dimensions_of_bonding": 3, "is_polar": true, "nearest_neighbours_Å": {"Co–O": 1.78, "Pd–O": 2.0, "Rb–O": 2.77}, "neighbours": {"Rb1": "6 O (2 at 2.77 and 4 at 2.91 Å)", "Rb2": "6 O (2 at 2.88 and 4 at 3.06 Å)", "Co": "4 O (2 at 1.78 and 2 at 1.79 Å) [CoO₄ square]", "Pd": "4 O at 2.00 Å [PdO₄ square, angles 77 to 105°]", "O1": "1 Co at 1.79 Å, 1 Pd at 2.00 Å (Co–O–Pd 97°) and 3 Rb (1 at 2.88 and 2 at 2.91 Å)", "O2": "1 Co at 1.78 Å, 1 Pd at 2.00 Å (Co–O–Pd 97°) and 3 Rb (1 at 2.77 and 2 at 3.06 Å)"}, "shortest_distances_of_other_pairs_Å": {"Co–Pd": 2.85, "Rb–Co": 3.34, "Rb–Pd": 3.37, "Rb–Rb": 3.98}, "lowest_mixture_of_other_formulas": [{"formula": "Rb3Pd2O4", "space_group": "Cmcm", "share_of_atoms": 0.562, "formation_energy_eV_per_atom": -1.194, "structure_is_by_analogy": true}, {"formula": "RbCo2O4", "space_group": "Pmmn", "share_of_atoms": 0.438, "formation_energy_eV_per_atom": -1.322, "structure_is_by_analogy": true}], "energy_above_that_mixture_meV_per_atom": 77}, "structure": {"cell": {"a": 5.689, "b": 4.839, "c": 11.908}, "sites": [["Rb", "2a", 0, 0, 0], ["Rb", "2b", 0.5, 0, 0.3842], ["Co", "2a", 0, 0, 0.6931], ["Pd", "2b", 0.5, 0, 0.6878], ["O", "4c", 0.2208, 0, 0.5861], ["O", "4c", 0.229, 0, 0.7949]], "relaxed_in": "r²SCAN+U (U = 2.3 eV on Co)", "before_relaxation": {"source": "a calculated one from the Open Quantum Materials Database", "space_group": "Amm2", "cell": {"a": 5.717, "b": 4.73, "c": 11.786}, "sites": [["Rb", "2a", 0, 0, 0], ["Rb", "2b", 0.5, 0, 0.3841], ["Co", "2a", 0, 0, 0.6935], ["Pd", "2b", 0.5, 0, 0.6872], ["O", "4c", 0.2201, 0, 0.584], ["O", "4c", 0.229, 0, 0.7967]]}}, "notes_on_the_results": {"notes": ["Through its 4 O, Co shares edges with 2 Pd. Through its 4 O, Pd shares edges with 2 Co. That count leaves out Rb.", "Occupations of the d shells' natural orbitals, out of 1 for each spin, with U = 2.3 eV on Co: Co, majority 1.00 × 3, 0.97, 0.62 and minority 0.95, 0.49, 0.47, 0.34, 0.24.", "The electrons with a U may settle in several states, and this is the lowest that a search found in this cell."]}, "run_times": {"relaxation_and_ground_state": ["The learned potential PET-OMat, first guess at the structure, which DFT may not use (8 atoms): 13 s on 4 vCPUs (AMD EPYC).", "r²SCAN+U single point, 11 runs: from 15 s (8 atoms, 160 k-points, light settings) to 62 s (8 atoms, 288 k-points, spin-polarised) on 4 vCPUs (Intel Xeon), summing to 6.8 min.", "r²SCAN+U single point, 8 runs (spin-polarised): from 8 s (16 atoms, 80 k-points, light settings) to 52 s (16 atoms, 120 k-points) on 16 vCPUs, summing to 3.9 min.", "r²SCAN+U search for the lowest filling of the orbitals, 2 runs (spin-polarised, light settings): 19 s (16 atoms, 12 k-points) and 2.6 min (8 atoms, 3×3×3 k-mesh) on 4 vCPUs (Intel Xeon).", "r²SCAN+U relaxation, 2 runs (spin-polarised): 23 s (8 atoms, 120 k-points, 9 steps) and 71 s (16 atoms, 60 k-points, 7 steps) on 16 vCPUs (Intel Xeon).", "r²SCAN+U single point with band energies, 2 runs (16 atoms, 120 k-points, spin-polarised): 64 s (bands at 45 k-points) and 77 s (bands at 89 k-points) on 16 vCPUs (Intel Xeon).", "Together these used 2.7 vCPU-hours."]}}